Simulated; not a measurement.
{"formula": "ScPt", "space_group": "Cmcm", "property": "orbital make-up of the electronic states", "method": {"name": "r²SCAN, with Löwdin's projections of the states", "program": "our DFT code", "known_error": "In our tests on 61 crystals, our DFT code and VASP agreed within 0.05 eV on a centre and 1 point on a share nine times in ten, but another choice of orbitals often changes a share by 10 to 60% of itself, and typically moves a centre by 0.1 eV, or by 0.3 for an early metal's d and 0.7 for a metal's p."}, "notes": ["Our DFT code projects the states on free atoms' orbitals, made orthogonal by Löwdin's method, and our own script averages over energy, so counts and shares are approximate.", "A shell's centre is the mean energy of the middle 80% of its filled states, over all its element's atoms, and its marks are the means around their 10% and 90% points. Its count includes its share of the bonds, so a formally empty shell has one too.", "Energies are from the Fermi level, and states are counted down to −12 eV, or −17 for Sc 3d. A shell may have gaps between its marks, so its centre is a mean and needn't be a level. Weight in a distant band can pull a mark far out, and the centre too.", "Densities of states are of both spins, and are converged to about 5%, except beside narrow peaks and in dips. Those at the Fermi level are averaged over about 0.1 eV, so beside a steep edge they take in its tail.", "The rest of the states lies in shells that aren't named, such as most elements' outer s, or in no orbital, as between the atoms. Most metals' empty p shells aren't projected on, so their neighbours' counts and shares take in part of that weight.", "The d shell of Sc is wide enough to take in part of the neighbours' states, so its weight in the filled states and at the Fermi level can be too high.", "These states are calculated without spin–orbit coupling, which would split Pt 5d."], "caution": "The crystal's structure or ground state is in some doubt; see the notes after the results.", "values": {"filled_shells": {"Sc 3d": {"electrons_per_atom": 1.8, "centre_eV": -2.61, "lower_mark_eV": -5.1, "upper_mark_eV": -0.2}, "Pt 5d": {"electrons_per_atom": 9.1, "centre_eV": -3.61, "lower_mark_eV": -4.9, "upper_mark_eV": -2.2}}, "states_at_the_fermi_level_per_eV_per_atom": 0.71, "mean_states_per_eV_per_atom_in_ranges_from_the_fermi_level": {"−1.5 to 0 eV": 0.39, "−0.3 to 0 eV": 0.74, "0 to 0.3 eV": 0.68, "0 to 1.5 eV": 0.65}, "shares_at_the_fermi_level_percent": {"Sc 3d": 58, "Pt 5d": 10, "the rest": 32}, "states_at_the_fermi_level_per_eV_per_atom_of_its_element": {"Sc 3d": 0.83, "Pt 5d": 0.14}}, "structure": {"cell": {"a": 3.408, "b": 9.917, "c": 4.399}, "sites": [["Sc", "4c", 0, 0.1388, 0.25], ["Pt", "4c", 0, 0.4104, 0.25]], "relaxed_in": "r²SCAN", "starting_structure": "a calculated one from the Alexandria database"}, "ground_state": {"method": "r²SCAN", "program": "our DFT code", "energy_above_hull_meV_per_atom": 37, "magnetic_order": "none"}, "notes_on_the_results": {"notes": ["Within 1.5 eV of the Fermi level the density of states, per eV and atom and averaged over about 0.1 eV, is highest (0.75) at −0.20 eV. Within 1.5 eV of the Fermi level it is lowest (0.11) at −1.10 eV.", "The remaining notes are on the crystal's structure and ground state.", "The crystal lies 37 meV per atom above another structure of this formula, one from OQMD in space group Cmcm too but with its atoms arranged differently.", "Another structure of this formula, a measured one (COD 1523662) in space group Pm-3m, lies 21 meV per atom below the crystal."]}, "run_times": {"this_property": ["Our DFT code, r²SCAN single point with density of states (4 atoms, 968 k-points, 6,000-point k-mesh for the density of states): 19 s on 16 vCPUs (Intel Xeon)."]}}